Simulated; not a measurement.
{"formula": "Ti5NbAl6", "space_group": "Immm", "property": "relaxed structure and formation energy", "method": {"name": "r²SCAN", "program": "dft", "known_error": "On alloys and other crystals with few anions or none in our tests, it missed measured formation enthalpies by 0.05 eV per atom and volumes by 1.5% on average. Its competing phases and elements may have used one too. Put on one zero, their energies agreed within 0.13 meV per atom in nine of ten, but about one magnetic run in fifty ended in another state."}, "notes": ["A learned potential took the relaxation's first steps, and DFT finished it. No distortion of lower symmetry was looked for, except any that an order of spins or orbitals brings, so the crystal may be unstable against one.", "The hull is built from a list of measured and predicted phases of these elements, in the same method. Most of those were relaxed by a learned potential and then loosely by DFT, which in a few left the potential's cell as it was.", "In our tests the cohesive energies of 22 transition metals missed by 0.4 eV per atom on average, and a compound carries its elements' errors in proportion.", "The states at the Fermi level are averaged over about 0.1 eV.", "A label such as Ti1 counts that element's sites, in the structure's order.", "The formation energy is relative to ω-Ti (lower in r²SCAN than its usual form), bcc Nb and fcc Al.", "Our list of phases has no other structure of this formula, so none was compared."], "caution": "Some of these results are doubtful; see the notes after them.", "structure": {"cell": {"a": 3.974, "b": 8.185, "c": 11.936}, "sites": [["Ti", "2a", 0, 0, 0], ["Ti", "4i", 0, 0, 0.3334], ["Ti", "4j", 0.5, 0, 0.1669], ["Nb", "2d", 0.5, 0, 0.5], ["Al", "4h", 0, 0.2514, 0.5], ["Al", "8l", 0, 0.2493, 0.1675]], "relaxed_in": "r²SCAN", "before_relaxation": {"source": "a guess, made by putting other elements into another crystal's structure, and relaxing or resizing it with learned potentials", "space_group": "Immm", "cell": {"a": 3.967, "b": 8.23, "c": 11.912}, "sites": [["Ti", "2a", 0, 0, 0], ["Ti", "4i", 0, 0, 0.3334], ["Ti", "4j", 0.5, 0, 0.1661], ["Nb", "2d", 0.5, 0, 0.5], ["Al", "4h", 0, 0.2517, 0.5], ["Al", "8l", 0, 0.249, 0.1674]]}}, "values": {"formation_energy_eV_per_atom": -0.442, "energy_above_hull_meV_per_atom": 0, "cohesive_energy_eV_per_atom": 4.73, "band_gap_eV": 0.0, "states_at_fermi_level_per_eV_per_atom": 0.57, "unenhanced_sommerfeld_coefficient_mJ_per_K2_per_mol_of_atoms": 1.34, "density_g_per_cm3": 4.23, "volume_Å3_per_atom": 16.17, "magnetic_order": "ferrimagnetic", "kind_of_order_is_decided_in_this_method": false, "net_moment_μB_per_formula_unit": 0.09, "dimensions_of_bonding": 3, "is_polar": false, "nearest_neighbours_Å": {"Al–Al": 2.8, "Ti–Nb": 2.81, "Ti–Ti": 2.81}, "neighbours": {"Ti1": "4 Ti at 2.81 Å and 8 Al (4 at 2.84 and 4 at 2.86 Å) [cuboctahedron]", "Ti2": "2 Ti at 2.81 Å, 2 Nb at 2.81 Å and 8 Al (2 at 2.84 and 6 at 2.86 Å) [cuboctahedron]", "Ti3": "4 Ti at 2.81 Å and 8 Al at 2.85 Å [cuboctahedron]", "Nb": "4 Ti at 2.81 Å and 8 Al at 2.86 Å [cuboctahedron]", "Al1": "4 Al at 2.82 Å, 6 Ti (2 at 2.84, 2 at 2.85 and 2 at 2.86 Å) and 2 Nb at 2.86 Å [cuboctahedron]", "Al2": "4 Al (2 at 2.80 and 2 at 2.82 Å), 7 Ti (1 at 2.84, 3 at 2.85 and 3 at 2.86 Å) and 1 Nb at 2.86 Å [cuboctahedron]"}, "shortest_distances_of_other_pairs_Å": {"Nb–Nb": 3.97}, "lowest_mixture_of_other_formulas": [{"formula": "TiAl", "space_group": "P4/mmm", "share_of_atoms": 0.667, "formation_energy_eV_per_atom": -0.444, "structure_is_from": "the Materials Project"}, {"formula": "TiNbAl2", "space_group": "P4/mmm", "share_of_atoms": 0.333, "formation_energy_eV_per_atom": -0.428, "structure_is_from": "Alexandria"}], "energy_above_that_mixture_meV_per_atom": -3}, "notes_on_the_results": {"notes": ["The relaxed crystal is itself among the listed phases, one built by analogy with a form of Ti₅NbZn₆.", "The magnetic order is undecided, since the lowest states are too close to rank with confidence. Only some starts reach its moments, and DFT often gives such a metal moments that the real one lacks, so this one's may not be real."]}, "run_times": {"relaxation_and_ground_state": ["The learned potential PET-MAD, first guess at the structure, which DFT may not use (12 atoms): 10 s on 4 vCPUs (AMD EPYC).", "r²SCAN single point, 2 runs (12 atoms, 48 k-points, spin-polarised): 55 to 67 s each on 4 vCPUs (AMD EPYC).", "r²SCAN single point, 7 runs (spin-polarised, light settings): from 29 s (12 atoms, 288 k-points) to 2.5 min (24 atoms, 160 k-points) on 16 vCPUs (AMD EPYC), summing to 7.2 min.", "r²SCAN relaxation, 3 runs (12 atoms): from 9 s (288 k-points, 4 steps) to 32 s (432 k-points, spin-polarised, 4 steps) on 16 vCPUs (AMD EPYC), summing to 52 s.", "r²SCAN single point, 3 runs (12 atoms): from 12 s (320 k-points, light settings) to 16 s (432 k-points) on 4 vCPUs (AMD EPYC), summing to 44 s.", "r²SCAN single point, 4 runs (spin-polarised): from 12 s (12 atoms, 288 k-points, light settings) to 27 s (24 atoms, 160 k-points, light settings) on 16 vCPUs (AMD EPYC), summing to 79 s.", "r²SCAN single point with band energies (12 atoms, 432 k-points, bands at 193 k-points, spin-polarised): 28 s on 16 vCPUs (AMD EPYC).", "Together these used 2.8 vCPU-hours."]}}